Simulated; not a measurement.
{"formula": "IrCdTlH6", "space_group": "P312", "property": "refractive index and optical absorption", "method": {"name": "r²SCAN with spin–orbit coupling, by independent particles, with the shift that would give HSE06's gap without the coupling, and without excitons, local fields or phonons", "program": "dft", "known_error": "In our tests it missed 15 measured gaps of compounds of Tl, Pb or Bi by 0.4 eV on average, mostly too low, and eight refractive indices were 4% too high."}, "notes": ["Each transition is smeared by 0.1 eV, which limits how well an onset is placed.", "The onsets share the error of HSE06's gap. In our tests on nine compounds of Pd, Pt or Ir without moments, none an oxide, fluoride or chloride, HSE06 missed the measured gap by 0.3 eV on average, either way.", "The remaining notes are on the crystal's structure and ground state.", "The gap in r²SCAN is typically 20 to 30% too narrow, by our tests.", "With spin–orbit coupling a gap in r²SCAN is usually too narrow, so it needn't be nearer the real one than the gap without."], "values": {"refractive_index_at_long_wavelengths": 2.35, "electronic_permittivity": 5.53, "refractive_index_at_589_nm": 2.49, "refractive_index_at_589_nm_by_polarisation": {"across c": 2.47, "along c": 2.53}, "birefringence_at_long_wavelengths": 0.048, "birefringence_at_589_nm": 0.063, "abbe_number": null, "onset_of_direct_absorption_at_1_per_μm_eV": 3.41, "onset_above_band_gap_eV": 1.49, "onset_of_direct_absorption_at_10_per_μm_eV": 3.82, "direct_absorption_at_589_nm_per_μm": 0, "efficiency_of_an_ideal_solar_cell_0.5_μm_thick_by_direct_absorption_percent": 2.1}, "structure": {"cell": {"a": 4.872, "c": 5.714}, "sites": [["Ir", "1a", 0, 0, 0], ["Cd", "1c", "1/3", "2/3", 0], ["Tl", "1f", "2/3", "1/3", 0.5], ["H", "6l", 0.2785, 0.0277, 0.8167]], "relaxed_in": "r²SCAN", "starting_structure": "a calculated one from the Alexandria database"}, "ground_state": {"method": "r²SCAN", "program": "dft", "energy_above_hull_meV_per_atom": 0, "magnetic_order": "none"}, "notes_on_the_results": {"notes": ["Every transition is moved up by 0.86 eV, which without the coupling would make the least direct gap 3.03 eV, as in HSE06. The coupling narrows r²SCAN's least direct gap by 0.47 eV, to 1.70 eV, which the shift makes 2.56 eV. It narrows r²SCAN's band gap by 0.31 eV, and the same change turns the 2.23 eV in HSE06 into 1.92 eV.", "Direct absorption that is under 1 per μm, but can still matter in a thick piece, begins at the least direct gap of 2.56 eV.", "Some polarisation reaches 1 per μm at 3.35 eV, and at 3.52 eV all of them do, a spread of 0.17 eV. By axis, it is first reached at 3.35 eV across c and 3.52 eV along c.", "Up to 10 eV, the mean ε₂, smoothed by 0.1 eV, has a peak of 9.2 at 5.5 eV.", "The mean index rises by 0.1166 from 656 to 486 nm, for an Abbe number of 12.8, which doesn't count, since the crystal absorbs at or near those wavelengths.", "Sunlight (AM1.5G) offers 16.4 mA/cm² above the band gap of 1.92 eV, of which a film 500 nm thick on a mirror, with no reflection at its front, absorbs 1.4 by direct transitions. With only the radiative loss of a perfect absorber with that gap, a film's efficiency would be 2.1%. With so indirect a gap a real film also absorbs with a phonon's help, as silicon does, and could be far more efficient.", "Without the coupling, by the same functional and shift, absorption would reach 1 per μm at 3.62 eV, which is 1.39 eV above its band gap of 2.23 eV; the spread between polarisations would be 0.18 eV; the index at 589 nm would be 2.45; a film's efficiency would be 1.0%."]}, "run_times": {"this_property": ["r²SCAN single point, 2 runs (9 atoms): 4 s (81 k-points) and 9 s (448 k-points) on 4 vCPUs (AMD EPYC).", "HSE06 single point with band energies (9 atoms, 81 k-points, bands at 3 k-points): 14 s on 16 vCPUs (AMD EPYC).", "r²SCAN+SOC single point with band energies (9 atoms, 81 k-points, with a search for the band edges over many further k-points): 7 s on 16 vCPUs (AMD EPYC).", "r²SCAN+SOC single point with independent-particle optics (9 atoms, 180 k-points, 22,500-point k-mesh for the optics, 120 bands): 7.0 min on 16 vCPUs (AMD EPYC).", "r²SCAN single point with independent-particle optics (9 atoms, 180 k-points, 22,500-point k-mesh for the optics, 60 bands): 91 s on 16 vCPUs (AMD EPYC).", "r²SCAN single point with independent-particle optics (9 atoms, 180 k-points, 60 bands, k·p interpolation between the k-points): 33 s on 4 vCPUs (Intel Xeon).", "Together these used 2.4 vCPU-hours."]}}